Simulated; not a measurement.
{"title": "On bare rutile SnO₂(110), CF₄ hands one F to one Sn atom, while the rest of it bonds to an O atom", "sort": "barrier of a ligand's transfer to an oxide", "process": "A model of a step in thermal atomic layer etching. Materials and reagents are varied systematically, so this pair needn't be a known or workable etch.", "equation": "O* + CF₄ → O–CF₃* + F*", "notation": "A star marks what is bound to the surface. Each gas is the one written molecule, though some would condense or form dimers, as those of Al and Ga do strongly.", "surface": "bare rutile SnO₂(110). The reacting atom is one of the top Sn atoms, chosen for its low coordination. It starts with 5 O as neighbours. Only paths that hand the ligand to that atom were searched.", "series": [{"series": "On oxides, CF₄ hands one F to a metal atom, while the rest of it bonds to an O atom", "what_changes": "the surface", "here": "bare rutile SnO₂(110)"}, {"series": "On the (110) face of a rutile dioxide, CF₄ hands one F to a metal atom, while the rest of it bonds to an O atom", "what_changes": "the compound", "here": "SnO₂"}, {"series": "On bare rutile SnO₂(110), a reagent hands one F to one Sn atom, while the rest of it bonds to an O atom", "what_changes": "the reagent", "here": "CF₄"}, {"series": "On bare rutile SnO₂(110), MF₄ hands one F to one Sn atom, while the rest of it bonds to an O atom", "what_changes": "the central atom M", "here": "C"}], "method": {"slab": "The slab was cut from the bulk crystal, with 4 trilayers, of which the lowest 2 are held. Its back is bare and relaxed. For this record DFT relaxed all but the 72 held atoms of the slab's 144 (Sn₄₈O₉₆), in a periodic cell of 11.71 by 11.71 Å at 70° (1.29 nm²) that is 30 Å high.", "dft": "Plane-wave PAW DFT, with a cutoff of 570 eV (around which the plane waves fade out), the Γ point alone, Gaussian smearing of 0.02 eV and a dipole correction. Each gas is one molecule in a box, at the same cutoff. Structures were converged on r²SCAN+rVV10's own forces, to 0.03 eV/Å unless a doubt says otherwise, by our optimiser, in which a learned potential only chooses the next point. Each energy is then a single point with a search for lower electronic states, magnetic ones included. The values in HSE06-D3(BJ), rev-vdW-DF2, RPBE and ωB97M-V are such single points on r²SCAN+rVV10's structures, and not those methods' own minima or saddles. RPBE has no dispersion term, so can put a state that dispersion binds, as it does a large adsorbed molecule, far too high.", "search": "Paths were searched with the potential PET-MAD (PET-MAD-S 1.6, learned from r²SCAN without spin), with D3(BJ) added. From 32 choices of reacting atoms it relaxed 207 poses with the bonds half made, tried to climb from 20 of them to saddles, and drove the bonds from 20 other starts, and found 19 paths, repeats included. The choices were of these sorts: C goes to a bridging O that isn't bonded to that Sn atom; C goes to a bridging O of the same Sn atom. 3 of the lowest paths were then tried in DFT. The record gives one that runs downhill from the gas if there is one, and otherwise the lowest, preferring those without side reactions. Each saddle has a negative curvature in DFT, and was followed down on both sides. A lower path, or another reaction altogether, may exist. Any barrier between the gas and the path's start wasn't searched for in DFT.", "zero_point_terms": "They are harmonic, from the vibrations of 14 atoms at and around the reacting bonds, with all the others held.", "warnings": "The optimiser's points go through the program's interface for dynamics, which can warn of a trajectory's energy whenever the search jumps to an unrelated structure. A real change of electronic state at a given structure shows against its single point, and is then listed as a doubt."}, "known_errors": ["This sort of step hasn't been checked against measurements on surfaces.", "A search with twice the effort and another seed led DFT to a highest saddle or a product over 0.1 eV lower in 8 of 28 repeated cases (by up to 1.19 eV), and to another sort of outcome in 3. On bare oxides alone, it found a lower one in 4 of 7. A finer k-mesh changed 14 cases' energies by 0.003 eV on average (0.4% of their mean size), and by at most 0.01.", "Molecules and crystals passed our check of the changes between like cases, against measured or tabulated enthalpies, which include the vibrations that these energies lack. r²SCAN+rVV10's mean errors, with their shares of the enthalpies' mean size, were 0.17 eV (5%) for 19 sublimations of halides, 0.10 eV (9%) for 13 gaseous dimers and adducts, 0.31 eV (33%) for 9 gas reactions that each exchange two to four F for Cl (half of it from InF₃ alone) and 0.33 eV (35%) for 4 reactions that form gaseous acetylacetonates. In the first two groups its values mostly lie above the enthalpies. On r²SCAN+rVV10's structures the four shares were 4, 8, 50 and 52% in HSE06-D3(BJ); 11, 10, 39 and 46% in rev-vdW-DF2; 43, 42, 41 and 53% in RPBE; 4, 5, 35 and 24% in ωB97M-V.", "Energies are electronic ones, extrapolated to no smearing, with no zero-point, thermal or entropy terms and no spin–orbit coupling. They hold for this slab and coverage, and the slab's size wasn't varied for this case.", "Products in which the halogen has also taken the site of one of the surface's O weren't sought, so the series leave out the few that turned up. "], "doubts": ["Binding on this face changes with the number of layers. On the bare slab, split water is bound about 0.1 eV (6%) more weakly than with five or six."], "reacting_bonds": {"site_and_mechanism": "C goes to a bridging O that isn't bonded to that Sn atom", "bonds_to_form": ["F148–Sn116", "C145–O143"], "bonds_to_break": ["C145–F148"]}, "outcome": "One saddle was found on the path.", "values": [{"quantity": "barrier", "definition": "The energy of the saddle less that of the adsorbed complex. The path itself starts 0.04 eV above the latter, and no barrier between those two was calculated.", "eV": {"r²SCAN+rVV10": 1.83, "HSE06-D3(BJ)": 2.09, "rev-vdW-DF2": 1.79, "RPBE": 1.92, "ωB97M-V": 1.98}, "agreement": "The slab's 4 methods with dispersion span 0.30 eV, or 16% of r²SCAN+rVV10's value.", "zero_point_term_to_add_eV": {"r²SCAN+rVV10": -0.03}}, {"quantity": "saddle's energy from the gas", "definition": "The energy of the saddle less that of the reactants apart. It's negative where the saddle lies below the gas's level.", "eV": {"r²SCAN+rVV10": 1.36, "HSE06-D3(BJ)": 1.78, "rev-vdW-DF2": 1.51, "RPBE": 2.15, "ωB97M-V": 1.5}, "agreement": "The slab's 4 methods with dispersion agree on the sign, and span 0.42 eV, or 31% of r²SCAN+rVV10's value. RPBE, without dispersion, has the same sign as r²SCAN+rVV10.", "zero_point_term_to_add_eV": {"r²SCAN+rVV10": -0.01}}, {"quantity": "reverse barrier", "definition": "The energy of the saddle less that of the path's end.", "eV": {"r²SCAN+rVV10": 3.42, "HSE06-D3(BJ)": 3.68, "rev-vdW-DF2": 3.17, "RPBE": 3.06, "ωB97M-V": 3.64}, "agreement": "The slab's 4 methods with dispersion span 0.51 eV, or 15% of r²SCAN+rVV10's value.", "zero_point_term_to_add_eV": {"r²SCAN+rVV10": -0.03}}, {"quantity": "largest rise", "definition": "Each method's own largest rise from one state to a later one, between the reactants and the products, among the states that it calculated. In r²SCAN+rVV10 it's from the adsorbed complex to the saddle.", "eV": {"r²SCAN+rVV10": 1.83, "HSE06-D3(BJ)": 2.09, "rev-vdW-DF2": 1.79, "RPBE": 2.15, "ωB97M-V": 1.98}, "agreement": "The slab's 4 methods with dispersion span 0.30 eV, or 16% of r²SCAN+rVV10's value.", "zero_point_term_to_add_eV": {"r²SCAN+rVV10": -0.03}}, {"quantity": "adsorption energy", "definition": "The energy of the adsorbed complex less that of the reactants apart. It's negative where the gas binds, before it reacts. Only places near the reacting sites were searched.", "eV": {"r²SCAN+rVV10": -0.47, "HSE06-D3(BJ)": -0.32, "rev-vdW-DF2": -0.28, "RPBE": 0.23, "ωB97M-V": -0.48}, "agreement": "The slab's 4 methods with dispersion agree on the sign, and span 0.20 eV, or 43% of r²SCAN+rVV10's value. RPBE, without dispersion, has the opposite sign to r²SCAN+rVV10.", "zero_point_term_to_add_eV": {"r²SCAN+rVV10": 0.02}}, {"quantity": "reaction energy", "definition": "The energy of the path's end less that of the reactants apart. It's negative where the step releases energy. The product is the minimum in which this path ends, and may not be the lowest.", "eV": {"r²SCAN+rVV10": -2.07, "HSE06-D3(BJ)": -1.91, "rev-vdW-DF2": -1.66, "RPBE": -0.9, "ωB97M-V": -2.14}, "agreement": "The slab's 4 methods with dispersion agree on the sign, and span 0.48 eV, or 23% of r²SCAN+rVV10's value. RPBE, without dispersion, has the same sign as r²SCAN+rVV10.", "zero_point_term_to_add_eV": {"r²SCAN+rVV10": 0.02}}], "rate_constants": {"about": "log₁₀ of rates in s⁻¹ over one saddle at one site, by harmonic transition-state theory. Each takes its method's energies, and r²SCAN+rVV10's quantum vibrations of the atoms that the zero-point terms cover, with those under 50 cm⁻¹ raised to that. The spread is that of the methods with dispersion. It isn't the whole error, since tunnelling, other paths, anharmonic motion and the other atoms' entropy are left out. None is given where a barrier is too low for the theory, or from a molecule that the method binds by under 3kT. They haven't been checked against measurements, and aren't rates of growth or etching.", "tables": [{"of": "From the gas over the saddle. It's for a free site and an ideal gas at 1 Torr, and holds while adsorbed molecules mostly desorb again. None is given where they would mostly fill the site.", "rates": [{"celsius": 150, "log10_per_second": {"r²SCAN+rVV10": -14.6, "HSE06-D3(BJ)": -19.6, "rev-vdW-DF2": -16.4, "RPBE": -24.1, "ωB97M-V": -16.4}, "spread_in_decades": 5.0}, {"celsius": 250, "log10_per_second": {"r²SCAN+rVV10": -11.4, "HSE06-D3(BJ)": -15.4, "rev-vdW-DF2": -12.8, "RPBE": -19.0, "ωB97M-V": -12.8}, "spread_in_decades": 4.0}, {"celsius": 350, "log10_per_second": {"r²SCAN+rVV10": -9.1, "HSE06-D3(BJ)": -12.5, "rev-vdW-DF2": -10.4, "RPBE": -15.6, "ωB97M-V": -10.3}, "spread_in_decades": 3.4}]}, {"of": "From the adsorbed complex over the saddle. The molecule can desorb instead, so this doesn't rank gases by how readily they react.", "rates": [{"celsius": 150, "log10_per_second": {"r²SCAN+rVV10": -9.4, "HSE06-D3(BJ)": -12.6, "rev-vdW-DF2": -9.0, "RPBE": null, "ωB97M-V": -11.3}, "spread_in_decades": 3.6}, {"celsius": 250, "log10_per_second": {"r²SCAN+rVV10": -5.3, "HSE06-D3(BJ)": -7.9, "rev-vdW-DF2": -4.9, "RPBE": null, "ωB97M-V": -6.8}, "spread_in_decades": 3.0}, {"celsius": 350, "log10_per_second": {"r²SCAN+rVV10": -2.5, "HSE06-D3(BJ)": -4.6, "rev-vdW-DF2": -2.2, "RPBE": null, "ωB97M-V": -3.7}, "spread_in_decades": 2.4}]}, {"of": "Backwards from the path's end over the saddle.", "rates": [{"celsius": 150, "log10_per_second": {"r²SCAN+rVV10": -27.6, "HSE06-D3(BJ)": -30.7, "rev-vdW-DF2": -24.6, "RPBE": -23.2, "ωB97M-V": -30.2}, "spread_in_decades": 6.1}, {"celsius": 250, "log10_per_second": {"r²SCAN+rVV10": -19.8, "HSE06-D3(BJ)": -22.3, "rev-vdW-DF2": -17.4, "RPBE": -16.3, "ωB97M-V": -21.9}, "spread_in_decades": 4.9}, {"celsius": 350, "log10_per_second": {"r²SCAN+rVV10": -14.5, "HSE06-D3(BJ)": -16.6, "rev-vdW-DF2": -12.5, "RPBE": -11.6, "ωB97M-V": -16.3}, "spread_in_decades": 4.1}]}]}, "notes": ["A separate search over sites and conformers found no product of this equation alone that lies more than 0.05 eV below this path's."], "states": {"about": "All of these are r²SCAN+rVV10's, unless a key names another method. An atom's number is its place in the cell, and a bonded neighbour is any atom within about 1.3 times the sum of the covalent radii, which at a saddle can be a mere contact. Energies count from the surface before the step, with any arriving gas far away. An imaginary wavenumber is from DFT's curvature along a direction that the optimiser's model gave, so its size is a lower limit. Stiff vibrations are the harmonic ones above 1300 cm⁻¹, of the atoms around the reacting bonds alone. A slab's gap and edges are those of the whole thin slab at its k-points, surface states and underside included, so they aren't the material's own. Where a molecule has no bound empty level, its LUMO is a state of its box. The dipole is the whole cell's, and is positive where its positive end is on top.", "in_order": [{"state": "the surface before the step", "is": "a minimum", "bonded_neighbours_Å": {"Sn116": "O104 1.98, O127 2.05, O128 2.05, O134 2.05, O133 2.05", "O143": "Sn124 1.98, Sn125 1.98"}, "bader_charges_e": {"Sn116": 2.53, "O143": -1.22}, "gap_eV": {"r²SCAN+rVV10": 1.44, "HSE06-D3(BJ)": 2.43}, "band_edges_from_the_vacuum_eV": {"r²SCAN+rVV10": {"highest_filled": -7.84, "lowest_empty": -6.4}, "HSE06-D3(BJ)": {"highest_filled": -8.65, "lowest_empty": -6.22}}, "dipole_e_Å": -0.02}, {"state": "the arriving gas", "is": "a molecule of CF₄", "lengths_Å": {"C145–F148": 1.32}, "bonded_neighbours_Å": {"C145": "F149 1.32, F148 1.32, F147 1.32, F146 1.32", "F148": "C145 1.32"}, "bader_charges_e": {"C145": 2.66, "F148": -0.67}, "homo_lumo_gap_eV": {"r²SCAN+rVV10": 10.79, "HSE06-D3(BJ)": 11.87}}, {"state": "the adsorbed complex", "is": "a minimum off the path, the lowest that was found with the gas whole, which may lie at another site", "energy_eV": -0.47, "lengths_Å": {"C145–F148": 1.35, "F149–Sn117": 2.74, "F148–Sn116": 2.79}, "stiff_vibrations_per_cm": [1306], "bonded_neighbours_Å": {"Sn116": "O104 1.99, O134 2.04, O128 2.05, O133 2.05, O127 2.05", "Sn117": "O105 1.99, O134 2.04, O128 2.05, O135 2.05, O129 2.05", "C145": "F146 1.30, F147 1.31, F148 1.35, F149 1.35", "F148": "C145 1.35", "F149": "C145 1.35"}, "bader_charges_e": {"Sn116": 2.55, "Sn117": 2.55, "C145": 2.65, "F148": -0.67, "F149": -0.67, "sum over the atoms from the gas": -0.01}, "gap_eV": {"r²SCAN+rVV10": 1.47, "HSE06-D3(BJ)": 2.46}, "dipole_e_Å": 0.22}, {"state": "the path's start", "is": "a minimum", "energy_eV": -0.43, "lengths_Å": {"F148–Sn116": 2.5, "C145–O143": 3.34, "C145–F148": 1.38}}, {"state": "the saddle", "is": "a saddle", "energy_eV": 1.36, "lengths_Å": {"F148–Sn116": 2.0, "C145–O143": 2.4, "C145–F148": 2.23}, "angles_deg": {"C145–F148–Sn116": 144, "F148–C145–O143": 75}, "imaginary_wavenumber_per_cm": 218, "stiff_vibrations_per_cm": [1439, 1538], "bonded_neighbours_Å": {"Sn116": "F148 2.00, O104 2.07, O127 2.07, O128 2.07, O134 2.08, O133 2.08", "O143": "Sn124 2.03, Sn125 2.03", "C145": "F149 1.26, F146 1.26, F147 1.27", "F148": "Sn116 2.00"}, "bader_charges_e": {"Sn116": 2.64, "O143": -1.21, "C145": 2.6, "F148": -0.72, "sum over the atoms from the gas": -0.01}, "gap_eV": {"r²SCAN+rVV10": 1.4, "HSE06-D3(BJ)": 2.42}, "dipole_e_Å": 0.91}, {"state": "the path's end", "is": "a minimum", "energy_eV": -2.07, "lengths_Å": {"F148–Sn116": 1.92, "C145–O143": 1.34, "C145–F148": 3.96}, "bonded_neighbours_Å": {"Sn116": "F148 1.92, O133 2.07, O134 2.07, O104 2.10, O127 2.10, O128 2.10", "O143": "C145 1.34, Sn124 2.19, Sn125 2.19", "C145": "F149 1.32, F147 1.32, F146 1.39, O143 1.34", "F148": "Sn116 1.92"}, "bader_charges_e": {"Sn116": 2.65, "O143": -1.27, "C145": 2.53, "F148": -0.73, "sum over the atoms from the gas": -0.18}, "gap_eV": {"r²SCAN+rVV10": 1.45, "HSE06-D3(BJ)": 2.44}, "dipole_e_Å": -0.21}]}, "structures": {"about": "Positions in Å of the reacting groups and the atoms that hold them, with the vacuum along +z. The minima and saddles are r²SCAN+rVV10's. The slab is periodic in its plane, so two bonded atoms may be printed a cell apart.", "the path's start": "O104 12.40 4.58 15.34; Sn116 12.41 4.58 17.34; Sn124 9.17 6.41 17.71; Sn125 11.80 8.25 17.71; O127 10.38 4.68 17.59; O128 13.01 6.52 17.59; O133 11.81 2.64 17.57; O134 14.44 4.48 17.57; O143 10.49 7.32 18.88; C145 12.01 5.16 20.93; F146 10.70 5.14 20.90; F147 12.45 4.53 22.00; F148 12.48 4.47 19.84; F149 12.49 6.37 20.88", "the saddle": "O104 12.41 4.57 15.40; Sn116 12.37 4.63 17.46; Sn124 9.15 6.40 17.64; Sn125 11.82 8.25 17.65; O127 10.30 4.69 17.40; O128 13.03 6.60 17.39; O133 11.78 2.65 17.61; O134 14.44 4.51 17.61; O143 10.57 7.20 18.85; C145 11.13 6.22 20.95; F146 9.90 6.47 21.04; F147 11.47 5.17 21.59; F148 12.16 4.95 19.43; F149 11.98 7.14 20.94", "the path's end": "O104 12.40 4.58 15.42; Sn116 12.41 4.58 17.52; Sn124 9.09 6.34 17.56; Sn125 11.89 8.30 17.56; O127 10.32 4.71 17.48; O128 13.00 6.59 17.47; O133 11.77 2.61 17.50; O134 14.48 4.50 17.50; O143 10.45 7.38 18.92; C145 10.09 7.88 20.12; F146 9.30 9.01 19.96; F147 9.37 7.02 20.82; F148 12.33 4.69 19.43; F149 11.15 8.26 20.82"}, "run_times": ["search for a molecule's low forms with the learned potential OrbMol-v2 (5 atoms): 15 s on 8 vCPUs (AMD EPYC).", "search for the step's paths with the learned potential PET-MAD and D3(BJ) (149 atoms): 5,189 s on 16 vCPUs (AMD EPYC).", "r²SCAN+rVV10 relaxation, with the learned potential PET-MAD choosing the steps, 8 runs (144 to 149 atoms): 55 to 472 s each on 16 vCPUs (AMD EPYC, Intel Xeon).", "r²SCAN+rVV10 single point, with a search for lower electronic states, 11 runs (144 to 149 atoms): 92 to 204 s each on 16 vCPUs (AMD EPYC, Intel Xeon, Intel Xeon 6975P-C).", "r²SCAN+rVV10 relaxation of a molecule in the DFT code, with the learned potential PET-MAD choosing the steps (5 atoms): 14 s on 8 vCPUs (AMD EPYC).", "r²SCAN+rVV10 single point of a molecule in the DFT code, with a search for lower electronic states (5 atoms): 13 s on 8 vCPUs (AMD EPYC).", "r²SCAN+rVV10 search for saddles and their ends in the DFT code, with the learned potential PET-MAD choosing the steps (149 atoms): 2,071 s on 16 vCPUs (Intel Xeon).", "search for the lowest product with the learned potential PET-MAD and D3(BJ) (149 atoms): 535 s on 16 vCPUs (AMD EPYC).", "rev-vdW-DF2 single point of a molecule in the DFT code, with a search for lower electronic states (5 atoms): 12 s on 8 vCPUs (AMD EPYC).", "RPBE single point of a molecule in the DFT code, with a search for lower electronic states (5 atoms): 7 s on 8 vCPUs (AMD EPYC).", "HSE06-D3(BJ) single point of a molecule in the DFT code, with a search for lower electronic states (5 atoms): 15 s on 8 vCPUs (AMD EPYC).", "ωB97M-V single point of a molecule in the DFT code, with a search for lower electronic states (5 atoms): 33 s on 8 vCPUs (AMD EPYC).", "rev-vdW-DF2 single point, with a search for lower electronic states (144 atoms): 93 s on 16 vCPUs (AMD EPYC).", "RPBE single point, with a search for lower electronic states (144 atoms): 93 s on 16 vCPUs (AMD EPYC).", "HSE06-D3(BJ) single point, with a search for lower electronic states (144 atoms): 16 s on one H100.", "ωB97M-V single point, with a search for lower electronic states (144 atoms): 32 s on one H100.", "rev-vdW-DF2 single points on 3 structures in the DFT code, with a search for lower electronic states (149 atoms): 360 s on 16 vCPUs (Intel Xeon).", "RPBE single points on 3 structures in the DFT code, with a search for lower electronic states (149 atoms): 281 s on 16 vCPUs (Intel Xeon).", "HSE06-D3(BJ) single points on 3 structures in the DFT code, with a search for lower electronic states (149 atoms): 52 s on one H100.", "ωB97M-V single points on 3 structures in the DFT code, with a search for lower electronic states (149 atoms): 111 s on one H100.", "r²SCAN+rVV10 force constants by finite differences in the DFT code, 4 runs (144 to 149 atoms): 606 to 1,954 s each on 16 vCPUs (AMD EPYC, Intel Xeon).", "r²SCAN+rVV10 force constants by finite differences in the DFT code (5 atoms): 62 s on 8 vCPUs (AMD EPYC)."]}